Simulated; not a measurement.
{"formula": "Pd3Pt12Cu", "space_group": "P4/mmm", "property": "plasma frequency and Fermi velocity", "method": {"name": "r²SCAN", "program": "The DFT code and BoltzTraP2 26.3.1", "known_error": "In our tests on 28 metals, its plasma frequencies missed the measured ones by 13% in the median and were mostly too high, most of all in the magnets Fe and FeSn, at 1.7 and 2.6 times the measured."}, "notes": ["BoltzTraP2 interpolated the bands from 10584 irreducible k-points. The sums over the Fermi surface are at 300 K, without spin–orbit coupling. The plasma frequency is Drude's, unscreened. All electrons are taken to have one mean free path λ, which isn't calculated. Correlations that make electrons heavier are left out.", "These are the figures of the magnetic order that is given, and can change much with that order."], "caution": "Some of these results are doubtful; see the notes after them.", "values": {"plasma_frequency_eV": 5.41, "rms_fermi_velocity_1e5_m_per_s": 3.5, "resistivity_times_mean_free_path_1e-16_ohm_m2": 6.94, "lowest_plasma_frequency_eV": 4.81, "highest_plasma_frequency_eV": 5.69, "resistivity_times_mean_free_path_along_best_axis_1e-16_ohm_m2": 6.3, "resistivity_times_mean_free_path_along_worst_axis_1e-16_ohm_m2": 8.72, "spin_polarisation_of_current_percent": 5}, "structure": {"cell": {"a": 3.909, "c": 15.68}, "sites": [["Pd", "1a", 0, 0, 0], ["Pd", "2g", 0, 0, 0.2521], ["Pt", "1c", 0.5, 0.5, 0], ["Pt", "1d", 0.5, 0.5, 0.5], ["Pt", "2h", 0.5, 0.5, 0.253], ["Pt", "4i", 0, 0.5, 0.1259], ["Pt", "4i", 0, 0.5, 0.3796], ["Cu", "1b", 0, 0, 0.5]], "relaxed_in": "r²SCAN", "starting_structure": "a calculated one from the Alexandria database"}, "ground_state": {"method": "r²SCAN", "program": "dft", "energy_above_hull_meV_per_atom": 1, "magnetic_order": "ferromagnetic", "kind_of_order_is_decided_in_this_method": false}, "notes_on_the_results": {"notes": ["The plasma frequency is 5.69 eV in the ab plane and 4.81 along c, with a root mean square of 5.41.", "The resistivity times λ is 6.30 × 10⁻¹⁶ Ω m² in the ab plane and 8.72 along c, with a harmonic mean of 6.94.", "The mean plasma frequency is 3.92 eV for the majority spin and 3.73 eV for the minority spin, which add in squares. In these sums the two spins have 0.62 and 0.76 states per eV and atom, with root-mean-square velocities of 3.78 and 3.24 × 10⁵ m/s. With one relaxation time, the current's spin polarisation is 5%, in favour of the majority spin.", "These figures aren't quite converged: between the two densest k-meshes that were used, the lowest, the middle and the highest plasma frequency differ by 0.11, 0.19 and 0.19 eV, and their root mean square by 3%.", "The remaining notes are on the crystal's structure and ground state.", "The magnetic order is undecided, since the lowest states are too close to rank with confidence. DFT often gives a metal weak moments that the real one lacks, so this one's may not be real.", "The moments vanish in a run with spin–orbit coupling, so the magnetic order that is given may exist only without it."]}, "run_times": {"this_property": ["r²SCAN single point with band energies, 76 runs (16 atoms, 1,152 k-points, spin-polarised): from 46 s (bands at 196 k-points) to 5.0 min (bands at 279 k-points) on 16 vCPUs, summing to 2.5 h.", "BoltzTraP2, band interpolation and Boltzmann transport, 5 runs (16 atoms): from 8 s (35 bands, 44 irreducible k-points) to 34 s (37 bands, 1,467 irreducible k-points) on 4 vCPUs (AMD EPYC), summing to 84 s.", "BoltzTraP2, band interpolation and Boltzmann transport, 2 runs (16 atoms, 37 bands): 1.9 min (3,900 irreducible k-points) and 11 min (10,584 irreducible k-points) on 32 vCPUs (AMD EPYC).", "Together these used 48 vCPU-hours."]}}